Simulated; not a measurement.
{"formula": "Ba4P2O", "space_group": "I4/mmm", "property": "large polarons", "method": {"name": "r²SCAN+rVV10, by Fröhlich's model and Feynman's solution of it, from the band masses, the Born charges and the vibrations at Γ, with the response to a field in r²SCAN", "program": "dft", "known_error": "In our tests on six simple semiconductors and halides, the electrons' coupling lay within 20% of the value that follows from measurements in five (listed by Devreese, arXiv:cond-mat/0004497) and was half of it in CuCl (whose measured phonon we took from memory), and holes, edges of d or f bands and compounds of Pb, Bi or Po weren't tested."}, "notes": ["Masses are in electron masses, at the polar phonons' energy from each band edge, and α is the Fröhlich coupling. The model leaves out short-range forces, which can trap a carrier whatever its α.", "Here k is in the reciprocal vectors of the cell that is given."], "caution": "Some of these results are doubtful; see the notes after them.", "values": {"electron_frohlich_coupling": null, "electron_polaron_binding_meV": null, "electron_polaron_mass_m_e": null, "hole_frohlich_coupling": null, "hole_polaron_binding_meV": null, "hole_polaron_mass_m_e": null, "mean_longitudinal_polar_phonon_meV": null}, "structure": {"cell": {"a": 5.099, "c": 16.866}, "sites": [["Ba", "4c", 0, 0.5, 0], ["Ba", "4e", 0, 0, 0.1768], ["P", "4e", 0, 0, 0.3647], ["O", "2a", 0, 0, 0]], "relaxed_in": "r²SCAN+rVV10", "starting_structure": "a calculated one from the Alexandria database"}, "ground_state": {"method": "r²SCAN+rVV10", "program": "dft", "energy_above_hull_meV_per_atom": 12, "magnetic_order": "none"}, "notes_on_the_results": {"notes": ["A vibration at Γ is imaginary, at 101i cm⁻¹, so the crystal would distort. That vibration's kinetic energy is 86% O and 11% Ba.", "ε∞ is 7.33. What follows is for the undistorted crystal, and leaves out any vibration that stays imaginary with the long wave's own field. By the others, 1/ε∞ − 1/ε₀, as a mean over directions, is 0.166, which is over 1/ε∞, as it can be only in an unstable crystal. The longitudinal polar modes that screen most lie between 4 and 40 meV. One mean stands for them only roughly. Of all this, only ε∞ counts as a value.", "Electrons, at the zone-boundary point k = (0, 0, 1): the conductivity mass is 0.28, and α uses ⟨√m⟩² = 0.30. Summed over the polar modes, α is 3.29, and with a mean phonon of 15 meV the length √(ħ/2mω) is 29.4 Å. The polaron is bound by 50.1 meV, and its mass is 0.55. By direction and band, the masses run from about 0.21 to 0.77 or more, so one mass stands for them only roughly. None of these numbers for the electrons counts as a value, since the crystal would distort.", "Holes, at the zone-boundary point k = (0, 0, 1): the conductivity mass is 0.44, and α uses ⟨√m⟩² = 0.49, over 2 bands. Summed over the polar modes, α is 4.24, and with a mean phonon of 14 meV the length √(ħ/2mω) is 23.3 Å. The polaron is bound by 64.9 meV, and its mass is 1.3. The bands' mixing, which is left out, would make the polaron heavier. By direction and band, the masses run from about 0.17 to 1.8 or more, so one mass stands for them only roughly. Another valley at a point near k = (0.24, 0, 1), 0.07 eV further from the gap, is left out. None of these numbers for the holes counts as a value, since the crystal would distort.", "With so narrow a calculated gap, ε∞ and a light band's mass can be far off, and the polarons' values with them.", "The remaining notes are on the crystal's structure and ground state.", "The crystal lies 12 meV per atom above another structure of this formula, one from the Materials Project in space group Cmce.", "At its size, the gap in r²SCAN+rVV10 is typically 20 to 40% too narrow, by our tests, and can be under half the real one."]}, "run_times": {"this_property": ["r²SCAN+rVV10 finite-difference Γ-point phonons with their ground state (7 atoms, 100 k-points): 19 s on 16 vCPUs (AMD EPYC).", "r²SCAN DFPT permittivity and Born charges with their ground state (7 atoms, 100 k-points, 11×11×11 k-mesh for the density and further k-points of its own for the field's response): 42 s on 16 vCPUs (AMD EPYC).", "r²SCAN+rVV10 single point with band energies, 4 runs (7 atoms, 100 k-points): from 13 s (bands at 20 k-points) to 29 s (bands at 49 k-points) on 4 vCPUs (Intel Xeon), summing to 78 s.", "Together these used 21 vCPU-minutes."]}}